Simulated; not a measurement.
{"formula": "Cu5O2(SeO3)2Cl2", "space_group": "P2_1/c", "property": "relaxed structure and formation energy", "method": {"name": "r²SCAN", "program": "dft", "known_error": "On oxides and halides in our tests, it missed measured formation enthalpies by 0.07 eV per atom and volumes by 1% on average. Its competing phases and elements may have used any of our builds. Put on one zero, their energies agreed within 0.13 meV per atom in nine of ten, but about one magnetic run in fifty ended in another state."}, "notes": ["A learned potential took the relaxation's first steps, and DFT finished it. No distortion of lower symmetry was looked for, except any that an order of spins or orbitals brings, so the crystal may be unstable against one.", "The hull is built from a list of measured and predicted phases of these elements, in the same method. Most of those were relaxed by a learned potential and then loosely by DFT, which in a few left the potential's cell as it was.", "In our tests the cohesive energies of 22 transition metals missed by 0.4 eV per atom on average, and a compound carries its elements' errors in proportion.", "A label such as Cu1 counts that element's sites, in the structure's order.", "The formation energy is relative to fcc Cu, trigonal Se, Cl₂ molecules and O₂ molecules.", "r²SCAN binds monovalent Cu in oxides too weakly against divalent Cu and the metal, by about 0.1 eV for each Cu atom in our test against measurement. So it makes Cu₂O unstable against CuO and Cu, though the real one is stable. r²SCAN binds monovalent Cu in halides too weakly against divalent Cu and the metal, by 0.3 to 0.5 eV for each Cu atom in our tests against measurement. So it makes the real CuCl, CuBr and CuI unstable, and halides with less Cu too stable.", "r²SCAN can choose the wrong magnetic order, or give one to a crystal that really has none."], "caution": "Some of these results are doubtful; see the notes after them.", "structure": {"cell": {"a": 5.46, "b": 8.142, "c": 11.06, "beta": 99.37}, "sites": [["Cu", "2a", 0, 0, 0], ["Cu", "4e", 0.4781, 0.0766, 0.8802], ["Cu", "4e", 0.4805, 0.2165, 0.6164], ["Se", "4e", 0.1388, 0.0891, 0.2866], ["Cl", "4e", 0.2799, 0.6556, 0.0241], ["O", "4e", 0.0748, 0.5636, 0.3404], ["O", "4e", 0.2877, 0.2345, 0.7514], ["O", "4e", 0.3271, 0.0992, 0.0264], ["O", "4e", 0.3543, 0.5591, 0.7619]], "relaxed_in": "r²SCAN", "before_relaxation": {"source": "a measured one from the Crystallography Open Database", "space_group": "P2_1/c", "cell": {"a": 5.398, "b": 8.054, "c": 11.128, "beta": 99.26}, "sites": [["Cu", "2a", 0, 0, 0], ["Cu", "4e", 0.4761, 0.0764, 0.8801], ["Cu", "4e", 0.4776, 0.2095, 0.6161], ["Se", "4e", 0.1317, 0.0912, 0.2844], ["Cl", "4e", 0.2779, 0.6487, 0.0258], ["O", "4e", 0.0834, 0.5689, 0.341], ["O", "4e", 0.2846, 0.2324, 0.7511], ["O", "4e", 0.3276, 0.102, 0.0271], ["O", "4e", 0.3464, 0.5584, 0.7599]]}}, "values": {"formation_energy_eV_per_atom": -0.794, "energy_above_hull_meV_per_atom": 0, "cohesive_energy_eV_per_atom": 3.73, "band_gap_eV": 1.09, "gap_is_direct": false, "least_direct_gap_eV": 1.16, "density_g_per_cm3": 4.62, "volume_Å3_per_atom": 14.27, "magnetic_order": "antiferromagnetic", "kind_of_order_is_decided_in_this_method": true, "net_moment_μB_per_formula_unit": 0.0, "dimensions_of_bonding": 3, "is_polar": false, "nearest_neighbours_Å": {"Se–O": 1.69, "Cu–O": 1.92, "Cu–Cl": 2.24}, "neighbours": {"Cu1": "4 O (2 at 1.94 and 2 at 1.95 Å), 4 Cu (2 at 3.01 and 2 at 3.18 Å) and 2 Cl at 3.18 Å [CuO₄ square, angles 86 to 94°; 2 more O at 3.25 Å]", "Cu2": "5 O (4 at 1.94 to 2.07 and 1 at 2.46 Å) and 1 Cl at 2.68 Å", "Cu3": "3 O (1 at 1.92 and 2 at 1.97 Å) and 1 Cl at 2.24 Å [CuO₃Cl square, angles 77 to 95°]", "Se": "3 O (1 at 1.69, 1 at 1.73 and 1 at 1.74 Å) [SeO₃ trigonal pyramid]", "Cl": "3 Cu (1 at 2.24, 1 at 2.68 and 1 at 3.18 Å, the nearest two 78° apart)", "O1": "1 Se at 1.69 Å and 2 Cu at 1.95 and 2.46 Å", "O2 and O4": "1 Se at 1.73 to 1.74 Å and 2 Cu at 1.95 to 2.07 Å", "O3": "4 Cu (1 at 1.92, 2 at 1.94 and 1 at 1.97 Å)"}, "shortest_distances_of_other_pairs_Å": {"Cu–Cu": 2.9, "Cu–Se": 3.22}, "lowest_mixture_of_other_formulas": [{"formula": "Cu2O(SeO3)", "space_group": "P2_1/c", "share_of_atoms": 0.549, "formation_energy_eV_per_atom": -0.788, "structure_is_from": "the Materials Project"}, {"formula": "Cu7O2(SeO3)2Cl6", "space_group": "P2_1/c", "share_of_atoms": 0.451, "formation_energy_eV_per_atom": -0.78}], "energy_above_that_mixture_meV_per_atom": -10}, "measured": ["Measured at an unlisted temperature: a = 5.398 Å, b = 8.054 Å, c = 11.128 Å and β = 99.26° (Krivovichev et al., The Canadian Mineralogist, 2007; COD 9010630). The relaxed volume is 1.6% larger. In the measured cell, the relaxed fractional coordinates put every atom within 0.07 Å of its measured place.", "Measured: volume 14.04 Å³/atom (diffraction)."], "notes_on_the_results": {"notes": ["Through its 2 Cl and 4 O, Cu1 shares edges with 4 Cu, and corners with 4 Cu (Cu–O/Cl–Cu 94 to 136°) and 2 Se. Through its 1 Cl and 5 O, Cu2 shares edges with 5 Cu, and corners with 1 Cu (Cu–O–Cu 98°) and 3 Se. Through its 1 Cl and 3 O, Cu3 shares edges with 2 Cu, and corners with 3 Cu (Cu–O/Cl–Cu 94 to 136°) and 2 Se. Through its 3 O, Se shares corners with 6 Cu.", "Another structure of this formula, a measured one (COD 9011518) in space group P2_1/c too, is level with the crystal, and its volume is about 4% smaller.", "The relaxed crystal is itself among the listed phases, one from the Materials Project, and the Materials Project or the COD lists a sample in its space group.", "The band gap is indirect, from the zone-boundary point k = (0, 0, 0.5) to the zone-boundary point k = (0.5, 0, 0). The least direct gap lies at a point near k = (0.17, 0, 0.33). Here k is in the reciprocal axes of the conventional cell.", "Without a U, the gap in r²SCAN of a compound with moments on an open d shell can be several times too narrow."]}, "run_times": {"relaxation_and_ground_state": ["The learned potential PET-MAD, first guess at the structure, which DFT may not use (34 atoms): 17 s on 4 vCPUs (AMD EPYC).", "r²SCAN single point, 89 runs (spin-polarised): from 12 s (34 atoms, 36 k-points, light settings) to 58 s (34 atoms, 90 k-points) on 16 vCPUs, summing to 36 min.", "r²SCAN single point (34 atoms, 30 k-points, light settings): 20 s on 4 vCPUs (AMD EPYC).", "r²SCAN relaxation, 3 runs (34 atoms, spin-polarised): from 36 s (24 k-points, 7 steps) to 60 s (40 k-points, 7 steps) on 16 vCPUs (AMD EPYC), summing to 2.3 min.", "r²SCAN single point with band energies, 3 runs (34 atoms, 90 k-points, spin-polarised): from 75 s (bands at 30 k-points) to 1.9 min (bands at 106 k-points) on 16 vCPUs, summing to 4.7 min.", "Together these used 12 vCPU-hours."]}}